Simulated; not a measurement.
{"formula": "Li3MnV2Se6", "space_group": "C2/m", "property": "orbital make-up of the electronic states", "method": {"name": "r²SCAN, with Löwdin's projections of the states", "program": "our DFT code", "known_error": "In our tests on 61 crystals, our DFT code and VASP agreed within 0.05 eV on a centre and 1 point on a share nine times in ten, but another choice of orbitals often changes a share by 10 to 60% of itself, and typically moves a centre by 0.1 eV, or by 0.3 for an early metal's d and 0.7 for a metal's p."}, "notes": ["Our DFT code projects the states on free atoms' orbitals, made orthogonal by Löwdin's method, and our own script averages over energy, so counts and shares are approximate.", "A shell's centre is the mean energy of the middle 80% of its filled states, over all its element's atoms, and its marks are the means around their 10% and 90% points. Its count includes its share of the bonds, so a formally empty shell has one too.", "Energies are from the Fermi level, and states are counted down to −12 eV, or −17 for V 3d and Se 4p. A shell may have gaps between its marks, so its centre is a mean and needn't be a level. Weight in a distant band can pull a mark far out, and the centre too.", "Densities of states are of both spins, and are converged to about 5%, except beside narrow peaks and in dips. Those at the Fermi level are averaged over about 0.1 eV, so beside a steep edge they take in its tail.", "The rest of the states lies in shells that aren't named, such as most elements' outer s, or in no orbital, as between the atoms. Most metals' empty p shells aren't projected on, so their neighbours' counts and shares take in part of that weight.", "These states are calculated without spin–orbit coupling, which would split Se 4p.", "The remaining notes are on the crystal's structure and ground state.", "Without a U, r²SCAN can turn an insulating sulfide or selenide with moments into a metal, as r²SCAN did GaV₄S₈ in our tests, though most such metals had no gap in HSE06 either.", "r²SCAN can give a metal moments that are too large, or that the real one lacks, and can choose the wrong order."], "structure": {"cell": {"a": 16.613, "b": 3.712, "c": 7.577, "beta": 106.12}, "sites": [["Li", "2a", 0, 0, 0], ["Li", "4i", 0.334, 0, 0.6453], ["Mn", "2c", 0, 0, 0.5], ["V", "4i", 0.3212, 0, 0.1481], ["Se", "4i", 0.1652, 0, 0.607], ["Se", "4i", 0.167, 0, 0.0776], ["Se", "4i", 0.4895, 0, 0.2567]], "relaxed_in": "r²SCAN", "starting_structure": "a calculated one, made by putting other elements into a structure from the Materials Project or the Crystallography Open Database and relaxing it with the learned potential PET-OMat"}, "values": {"filled_shells": {"Mn 3d": {"electrons_per_atom": 5.3, "centre_eV": -3.38, "lower_mark_eV": -4.6, "upper_mark_eV": -1.6}, "V 3d": {"electrons_per_atom": 3.7, "centre_eV": -1.93, "lower_mark_eV": -4.8, "upper_mark_eV": -0.5}, "Se 4p": {"electrons_per_atom": 4.9, "centre_eV": -3.11, "lower_mark_eV": -4.9, "upper_mark_eV": -1.3}}, "states_at_the_fermi_level_per_eV_per_atom": 0.23, "mean_states_per_eV_per_atom_in_ranges_from_the_fermi_level": {"−1.5 to 0 eV": 0.42, "−0.3 to 0 eV": 0.26, "0 to 0.3 eV": 0.28, "0 to 1.5 eV": 0.23}, "shares_at_the_fermi_level_percent": {"Se 4p": 57, "V 3d": 19, "Mn 3d": 18, "the rest": 6}, "states_at_the_fermi_level_per_eV_per_atom_of_its_element": {"Mn 3d": 0.51, "V 3d": 0.27, "Se 4p": 0.27}}, "ground_state": {"method": "r²SCAN", "program": "our DFT code", "energy_above_hull_meV_per_atom": 13, "magnetic_order": "ferromagnetic"}, "notes_on_the_results": {"notes": ["Within 1.5 eV of the Fermi level the density of states, per eV and atom and averaged over about 0.1 eV, is highest (0.61) at +0.35 eV. It stays above half of that from +0.18 to +0.53 eV. Within 1.5 eV of the Fermi level it is lowest (0.012) at +0.95 eV."]}, "run_times": {"this_property": ["Our DFT code, r²SCAN single point with density of states (12 atoms, 500 k-points, 2,916-point k-mesh for the density of states, spin-polarised): 4.8 min on 16 vCPUs (Intel Xeon)."]}}